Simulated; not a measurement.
{"material": "LaRu₂ on GaAs(001)", "family": "metallic compounds on III–V and II–VI semiconductors", "design": {"semiconductor": "GaAs", "face": "(001)", "contact": "LaRu2"}, "name": "LaRu₂ on GaAs(001)", "semiconductor": "GaAs", "semiconductor_face": "(001)", "contact": "LaRu2", "contact_structure": "relaxed from COD 1523459", "contact_space_group": "Fd-3m", "spin": "none, so any magnetic order is left out", "terminating_element": null, "segregated_element": null, "method": "Periodic cells of alternating semiconductor and contact, each with two interfaces and its own orientation of the contact, which takes the strain. The learned potential PET-MAD chose each cell's endings and arrangement. Our DFT code then relaxed all but the semiconductor's middle in r²SCAN (PAW, 480 eV). A barrier joins r²SCAN's Fermi level to the bulk's HSE06 band edges through the electrostatic potential in that middle, with spin–orbit coupling in the valence edge. It and the interface energy are means of the cell's two interfaces. The interface energy is against the bulk semiconductor and the strained contact, whose strain energy is the learned potential's, at the chemical potentials given, which are in the middle of any range that is left free, and against the pure element for any added atoms. That with no reservoir has each cell at the potentials that favour it least, of those that the two crystals allow. A relaxation has settled once its forces are under 0.12 eV/Å and the next step promises under 0.03 eV, or once they are under 0.35 eV/Å and two steps have gained under 0.03 eV.", "check_against_measurements": {"summary": "This method failed its comparison with measurements on such contacts. Against 47 published barriers of cleanly laid contacts on III–V crystals, nearly all pure metals and two on an antimony-covered face, it was 0.30 eV off (root mean square), and 0.19 eV too low on average. The difference between two contacts on one crystal was 0.22 eV off, which is worse than the 0.17 eV of predicting none, though the difference between two semiconductors under one metal did beat that. These compounds, the ordered alloys and interface energies are unchecked. So these values are this method's, and aren't known to be a real contact's.", "properties": {}}, "notes": ["arsenic's chemical potential is against its layers as r²SCAN relaxed them, which lie much further apart than in grey arsenic", "every interface is clean and at 0 K; the search lets the outer 3 to 4 Å of each crystal mix, which for a reactive metal can take up most or all of the contact, as that may be only 11 Å thick", "the search is short and can miss the lowest arrangement, and the barriers have no image lowering or band bending", "the k-mesh is shifted to leave out the zone's centre, so states at a band's very edge aren't sampled; a negative barrier means that the Fermi level lies in the band, and its size is rough", "VASP supplied the band edges' small steps from the k-mesh to the true extrema, and the spin–orbit shift"], "caution": "Some of these results are doubtful; see the notes after them.", "electron_barrier_eV": 0.5, "hole_barrier_eV": 0.73, "hse06_band_gap_eV": 1.23, "interface_energy_J_per_m2": -1.83, "interface_energy_with_no_reservoir_J_per_m2": -1.47, "values_are": "means over the cells", "cells_without_a_result": 0, "barrier_standard_error_eV": 0.2, "barrier_standard_error_is": "from the difference between a cell's two interfaces", "chemical_potentials_against_the_elements_eV": {"Ga": -0.45, "As": -0.45, "La": -0.15, "Ru": -0.08}, "cells": [{"contact_face": "(311)", "contact_strains_percent": [4.5, -5.5], "area_angstrom2": 48.2, "formula": "As27Ga24La16Ru21", "electron_barrier_eV": 0.5, "hole_barrier_eV": 0.73, "interface_energy_J_per_m2": -1.83, "rough_electron_barriers_at_the_semiconductors_upper_and_lower_faces_from_the_field_in_its_middle_eV": [0.29, 0.7], "k_mesh": [6, 4, 1], "largest_force_eV_per_angstrom": 0.107, "relaxation_settled": true, "thickest_mixed_layer_angstrom": 6.0, "contact_atoms": 37, "contact_atoms_over_3.6_angstrom_from_the_semiconductors": 16, "structure_from_the_learned_potential": {"lattice_angstrom": [[4.01, 4.01, 0.0], [-8.019, 4.01, 0.0], [-3.668, -1.61, 40.155]], "species": ["La", "Ru", "Ru", "La", "Ru", "As", "Ru", "As", "Ga", "Ru", "Ga", "La", "As", "La", "La", "As", "La", "As", "As", "Ga", "Ga", "Ga", "Ga", "As", "As", "As", "Ga", "Ga", "Ga", "As", "As", "As", "Ga", "Ga", "Ga", "As", "As", "As", "Ga", "Ga", "Ga", "As", "As", "As", "Ga", "Ga", "Ga", "As", "As", "As", "Ga", "Ga", "Ga", "As", "As", "Ga", "As", "La", "La", "Ga", "As", "Ga", "As", "La", "Ru", "As", "Ru", "Ru", "La", "Ru", "Ru", "Ru", "Ru", "La", "La", "Ru", "La", "Ru", "Ru", "Ru", "La", "Ru", "La", "Ru", "Ru", "Ru", "La", "Ru"], "cartesian_positions_angstrom": [[-6.479, 4.456, -16.348], [-1.959, 5.589, -16.507], [2.109, 3.679, -16.337], [-1.118, 2.615, -16.356], [-3.829, 3.49, -16.258], [0.285, 5.182, -15.548], [-4.074, 6.183, -15.06], [-0.62, 0.467, -14.223], [-2.902, 4.184, -14.042], [-1.193, 6.23, -13.95], [-5.318, 4.636, -13.3], [0.809, 3.246, -13.282], [-1.544, 4.608, -11.964], [-3.494, 6.902, -11.897], [-3.677, 2.784, -10.844], [2.231, 4.499, -10.799], [0.462, 2.275, -9.436], [-5.94, 3.836, -8.88], [-2.051, 3.406, -8.352], [1.934, 4.826, -8.324], [-3.966, 7.966, -7.253], [-4.139, 3.963, -7.165], [-0.047, 4.062, -6.965], [-4.012, 6.006, -5.76], [0.078, 1.955, -5.684], [-4.069, 2.047, -5.62], [-2.005, 2.005, -4.253], [-2.005, 6.015, -4.253], [-6.015, 6.015, -4.253], [-2.005, 4.01, -2.835], [-6.015, 4.01, -2.835], [2.005, 4.01, -2.835], [0.0, 0.0, -1.418], [0.0, 4.01, -1.418], [-4.01, 4.01, -1.418], [0.0, 2.005, 0.0], [0.0, 6.015, 0.0], [-4.01, 6.015, 0.0], [-2.005, 6.015, 1.418], [2.005, 2.005, 1.418], [-2.005, 2.005, 1.418], [-6.015, 4.01, 2.835], [2.005, 4.01, 2.835], [-2.005, 4.01, 2.835], [0.0, 4.01, 4.253], [-4.01, 4.01, 4.253], [0.0, 0.0, 4.253], [0.019, 6.02, 5.677], [-4.035, 6.021, 5.678], [-0.008, 1.985, 5.692], [-2.013, 1.973, 7.114], [1.981, 1.86, 7.12], [-1.998, 6.111, 7.048], [1.978, 3.815, 8.78], [-1.976, 4.107, 8.489], [-0.009, 5.059, 9.819], [-6.042, 3.964, 8.692], [-0.256, 1.828, 9.976], [-3.911, 5.572, 10.265], [-3.515, 2.58, 11.744], [-1.521, 4.196, 11.829], [-6.807, 3.873, 12.124], [-0.709, 1.19, 13.175], [0.81, 3.694, 13.736], [-2.454, 2.819, 14.034], [-4.321, 4.62, 13.304], [-8.358, 2.919, 14.143], [-6.51, 4.944, 14.413], [-5.605, 1.924, 14.355], [-0.894, 1.349, 15.654], [-3.285, 1.499, 16.498], [-1.068, 3.653, 16.564], [-7.204, 3.563, 16.538], [1.814, 2.674, 16.918], [-4.024, 4.395, 16.322], [-5.666, 2.03, 17.752], [-0.793, 1.245, 18.758], [-4.034, 6.422, 18.969], [-5.966, 4.367, 19.033], [-0.008, 4.342, 18.944], [-3.134, 3.412, 19.193], [1.62, 2.844, 20.208], [-5.846, 2.027, 20.91], [-0.739, 3.191, 21.428], [-2.818, 1.106, 21.438], [-4.933, 5.114, 21.34], [-7.945, 4.372, 21.796], [-3.243, 3.485, 22.155]]}, "structure_relaxed_in_r2scan": {"lattice_angstrom": [[4.01, 4.01, 0.0], [-8.019, 4.01, 0.0], [-3.59, -1.639, 40.196]], "species": ["La", "Ru", "Ru", "La", "Ru", "As", "Ru", "As", "Ga", "Ru", "Ga", "La", "As", "La", "La", "As", "La", "As", "As", "Ga", "Ga", "Ga", "Ga", "As", "As", "As", "Ga", "Ga", "Ga", "As", "As", "As", "Ga", "Ga", "Ga", "As", "As", "As", "Ga", "Ga", "Ga", "As", "As", "As", "Ga", "Ga", "Ga", "As", "As", "As", "Ga", "Ga", "Ga", "As", "As", "Ga", "As", "La", "La", "Ga", "As", "Ga", "As", "La", "Ru", "As", "Ru", "Ru", "La", "Ru", "Ru", "Ru", "Ru", "La", "La", "Ru", "La", "Ru", "Ru", "Ru", "La", "Ru", "La", "Ru", "Ru", "Ru", "La", "Ru"], "cartesian_positions_angstrom": [[-6.446, 4.533, -16.34], [-1.928, 5.583, -16.499], [2.138, 3.741, -16.293], [-1.004, 2.605, -16.42], [-3.722, 3.58, -16.306], [0.341, 5.276, -15.573], [-4.074, 6.181, -15.016], [-0.539, 0.502, -14.202], [-2.916, 4.159, -14.017], [-1.231, 6.219, -14.0], [-5.33, 4.614, -13.306], [0.889, 3.302, -13.316], [-1.505, 4.585, -11.961], [-3.486, 6.851, -11.889], [-3.711, 2.747, -10.825], [2.254, 4.498, -10.781], [0.489, 2.292, -9.556], [-5.966, 3.853, -8.813], [-2.045, 3.412, -8.381], [1.944, 4.836, -8.284], [-3.965, 7.981, -7.22], [-4.128, 3.968, -7.159], [-0.052, 4.048, -6.981], [-4.011, 6.006, -5.739], [0.064, 1.965, -5.662], [-4.066, 2.042, -5.62], [-2.005, 2.005, -4.253], [-2.005, 6.015, -4.253], [-6.015, 6.015, -4.253], [-2.005, 4.01, -2.835], [-6.015, 4.01, -2.835], [2.005, 4.01, -2.835], [0.0, 0.0, -1.418], [0.0, 4.01, -1.418], [-4.01, 4.01, -1.418], [0.0, 2.005, 0.0], [0.0, 6.015, 0.0], [-4.01, 6.015, 0.0], [-2.005, 6.015, 1.418], [2.005, 2.005, 1.418], [-2.005, 2.005, 1.418], [-6.015, 4.01, 2.835], [2.005, 4.01, 2.835], [-2.005, 4.01, 2.835], [0.0, 4.01, 4.253], [-4.01, 4.01, 4.253], [0.0, 0.0, 4.253], [0.001, 6.021, 5.674], [-4.032, 6.028, 5.672], [-0.005, 1.99, 5.67], [-2.01, 1.955, 7.082], [1.979, 1.866, 7.101], [-2.009, 6.105, 7.064], [1.983, 3.835, 8.705], [-1.998, 4.065, 8.449], [-0.039, 5.029, 9.767], [-6.069, 3.991, 8.666], [-0.26, 1.761, 10.051], [-3.859, 5.459, 10.334], [-3.5, 2.431, 11.822], [-1.415, 4.168, 11.852], [-6.754, 3.821, 12.12], [-0.692, 1.141, 13.164], [0.804, 3.668, 13.896], [-2.414, 2.806, 14.092], [-4.226, 4.582, 13.309], [-8.321, 2.907, 14.161], [-6.442, 4.884, 14.355], [-5.53, 1.886, 14.441], [-0.858, 1.213, 15.657], [-3.229, 1.498, 16.504], [-1.062, 3.64, 16.534], [-7.229, 3.569, 16.552], [1.76, 2.664, 17.035], [-4.036, 4.404, 16.364], [-5.687, 2.01, 17.774], [-0.842, 1.308, 18.804], [-4.031, 6.436, 19.002], [-5.988, 4.383, 19.044], [-0.018, 4.402, 18.971], [-3.148, 3.439, 19.186], [1.683, 2.807, 20.314], [-5.8, 1.998, 20.904], [-0.698, 3.134, 21.43], [-2.721, 1.131, 21.376], [-4.929, 5.142, 21.465], [-7.875, 4.368, 21.801], [-3.166, 3.49, 22.189]]}}], "notes_on_the_results": {"notes": ["in cell 1 the two interfaces together are rich in the semiconductor's anions, as the search could choose among a face's endings and add atoms; a real contact with fewer to draw on could have another barrier", "in its cell the two crystals have mixed, so the interface isn't abrupt: the barrier there is that of the mixed layer found, and not of the contact's own crystal and face, and the interface energy includes the heat of that reaction, as far as this thin cell and short search let it go", "the search could add or remove atoms at the chemical potentials given, as if from a reservoir, and the interface energy includes what that gained; had the two crystals been their only source, with pure elements left over, the same cells would give −1.47 J/m², or less if those elements reacted in turn", "the learned potential has this contact's own cell up to 5% from r²SCAN's, so its choice of cells, and the strain energy that the interface energy rests on, are less sure", "the calculated gap is 0.2 to 0.4 eV narrower than the measured one"]}, "run_times": ["structure search with the learned potential PET-MAD, 3 runs (88 to 151 atoms): 501 to 619 s each on 16 vCPUs (AMD EPYC).", "r²SCAN relaxation in our DFT code (88 atoms): 355 s on 16 vCPUs (AMD EPYC).", "r²SCAN single point in our DFT code (88 atoms): 845 s on 16 vCPUs (AMD EPYC)."]}